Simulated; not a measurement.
{"material": "amorphous Hf₅₂Mg₃₀Ta₁₈ oxide", "family": "amorphous high-κ oxides", "design": {"base": "Hf", "second": "Mg", "second_percent": 30, "third": "Ta", "third_percent": 18, "fourth": null, "fourth_percent": 0, "nitrogen": 0}, "nominal_atomic_percent": {"Hf": 18.64, "Mg": 10.75, "O": 64.16, "Ta": 6.45}, "method": "One cell of this glass, which learned potentials quenched from the melt and DFT then relaxed. One cell's values scatter about the glass's. Springs kept the hot anions from pairing. So fast a quench leaves more disorder than a real glass has, and the composition may really crystallise or unmix. VASP then calculated the cells in r²SCAN+rVV10 at one k-point, without spin. A cell counts as relaxed if no force is over 0.15 eV/Å. A learned potential proposes how the ions follow a strain or a field, and directions in which it slides are pinned. That can leave one cell's modulus a fifth too high. The moduli are Voigt's averages, an upper bound. Neighbours are counted within 1.32 times the cation's usual distance to its three nearest anions, and their means are over the cations. The mean bond length averages each kind of bond's median. The formation energy is from the elements' crystals and molecules, whose runs had their own cutoff and k-meshes, with no correction. The electrons' responses are plain r²SCAN's. The spectrum is of independent electrons on a finer mesh, with the empty bands raised by HSE06's shift. Tauc's line is fitted where α is 30,000 to 200,000 per cm, and no gap is given where it ends well below the cells' lowest transitions. The index is at 633 nm, from ε∞ in a finite field, with that spectrum's dispersion.", "check_against_measurements": {"summary": "Against measurements on dense films and bulk glasses of oxides and oxynitrides, this method's mean error, and its root-mean-square error in a change, were: density 1% low and 5% (45 cases); Young's modulus 18% low and 21% (29 cases); index 1% high and 3% (34 cases); dielectric constant κ 3% low and 37% (76 cases); Tauc gap 13% low and 23% (31 cases, and 1 with no value). Over amorphous materials of all sorts, they were 1% high and 2% for 50 bond lengths, and 1% high and 13% for 53 coordination numbers. No formation energy or thermal conductivity was compared.", "properties": {"density": {"bar": "met", "least_change_taken_as_resolved": "12%"}, "Young's modulus": {"bar": "missed, with an error in a change of 21% (23% among films), against a bar of 11% and 64% for predicting no change", "least_change_taken_as_resolved": "26%"}, "refractive index": {"bar": "missed, with an error in a change of 4.1% among films, against a bar of 3.5% and 19% for predicting no change", "least_change_taken_as_resolved": "7%"}, "dielectric constant κ": {"bar": "missed, with an error in a change of 37% (45% among films), against a bar of 15% and 90% for predicting no change", "least_change_taken_as_resolved": "57%"}, "Tauc gap": {"bar": "missed, with an error in a change of 23%, against a bar of 9% and 39% for predicting no change", "least_change_taken_as_resolved": "26%"}, "mean bond length": {"bar": "missed, with an error in a change of 2.7% among films, against a bar of 2% and 22% for predicting no change", "least_change_taken_as_resolved": "4%"}, "mean coordination number": {"bar": "missed, with an error in a change of 13% (15% among films), against a bar of 10% and 69% for predicting no change", "least_change_taken_as_resolved": "17%"}}}, "atoms_in_the_cell": {"Hf": 18, "Mg": 11, "O": 62, "Ta": 6}, "density_g_per_cm3": 7.651, "youngs_modulus_gpa": 109.689, "mean_coordination": 5.714, "mean_bond_length_angstrom": 2.057, "formation_energy_ev_per_atom": -3.396, "bulk_modulus_gpa": 112.871, "shear_modulus_gpa": 40.989, "failures": [], "structure_from_the_learned_potential": {"cubic_cell_side_angstrom": 10.707, "positions_angstrom": {"Hf": [[3.074, 3.096, 2.474], [5.05, 1.434, 4.75], [6.173, 3.159, 10.422], [1.989, 0.132, 3.747], [6.585, 2.592, 7.3], [10.442, 7.632, 0.01], [6.28, 6.503, 6.104], [7.134, 8.311, 1.223], [8.751, 8.55, 7.181], [9.527, 0.824, 5.951], [4.505, 6.217, 1.035], [1.23, 6.409, 3.064], [8.319, 5.623, 9.055], [5.569, 4.557, 4.069], [3.694, 8.088, 4.071], [0.22, 3.506, 4.018], [0.901, 5.391, 8.948], [2.646, 2.811, 9.426]], "Mg": [[10.042, 5.875, 6.29], [2.712, 5.023, 6.134], [8.74, 6.416, 3.484], [8.425, 0.588, 8.834], [9.88, 3.723, 0.329], [5.117, 0.627, 9.337], [4.738, 5.03, 8.362], [0.683, 10.653, 8.758], [1.944, 1.864, 6.328], [4.243, 10.054, 6.586], [2.68, 8.74, 9.797]], "O": [[1.303, 3.63, 5.699], [5.545, 1.469, 0.745], [1.51, 2.112, 3.319], [7.321, 9.44, 8.399], [3.021, 2.548, 0.623], [2.979, 7.039, 2.265], [6.696, 3.382, 2.589], [9.929, 5.665, 10.436], [0.662, 9.544, 10.505], [2.293, 6.536, 4.782], [2.75, 4.547, 8.306], [3.206, 0.681, 5.407], [7.959, 8.218, 3.187], [1.69, 9.112, 7.892], [1.353, 6.308, 7.103], [9.898, 4.874, 7.974], [3.499, 10.445, 10.702], [9.555, 3.338, 2.264], [8.11, 6.518, 7.106], [9.77, 10.359, 7.653], [3.329, 9.618, 2.663], [4.557, 9.647, 8.445], [4.328, 7.66, 10.322], [6.383, 2.974, 5.281], [4.799, 5.045, 6.188], [1.481, 4.516, 2.626], [6.86, 1.628, 9.202], [5.166, 6.767, 4.3], [0.661, 0.72, 5.394], [9.991, 1.077, 10.108], [8.525, 0.889, 1.717], [8.604, 10.009, 5.222], [1.533, 6.994, 10.06], [4.017, 3.186, 4.403], [5.473, 6.916, 7.973], [7.35, 5.493, 4.64], [0.467, 10.668, 2.352], [4.349, 4.675, 2.395], [1.88, 1.433, 8.243], [10.36, 7.094, 2.041], [6.931, 0.788, 3.886], [6.247, 6.619, 1.759], [8.445, 1.935, 7.213], [5.12, 9.793, 4.756], [8.98, 9.073, 0.675], [4.924, 4.797, 10.391], [10.316, 5.494, 4.322], [10.322, 7.899, 6.034], [9.231, 2.369, 4.552], [6.699, 4.385, 8.279], [9.583, 7.641, 8.857], [3.993, 1.203, 2.85], [3.517, 8.268, 6.141], [7.211, 7.219, 10.091], [6.038, 9.623, 0.05], [5.451, 1.008, 6.72], [6.955, 8.394, 5.852], [7.983, 3.987, 10.458], [1.66, 8.944, 4.512], [0.905, 3.7, 10.019], [5.956, 9.466, 2.446], [4.66, 2.629, 8.883]], "Ta": [[6.973, 9.505, 4.241], [1.575, 8.068, 6.35], [5.812, 8.388, 9.124], [8.105, 2.242, 2.956], [4.633, 10.623, 1.425], [10.063, 10.64, 0.895]]}}, "structure_relaxed_by_dft": {"cubic_cell_side_angstrom": 10.645, "positions_angstrom": {"Hf": [[2.982, 3.084, 2.469], [5.054, 1.398, 4.563], [6.099, 3.157, 0.031], [1.885, 0.095, 3.748], [6.497, 2.614, 7.431], [10.382, 7.617, 0.054], [6.386, 6.216, 6.132], [7.052, 8.16, 1.209], [8.695, 8.534, 7.122], [9.46, 0.832, 5.942], [4.384, 6.205, 0.973], [1.233, 6.505, 3.176], [8.307, 5.627, 8.987], [5.518, 4.6, 3.858], [3.754, 8.052, 4.086], [0.191, 3.555, 3.993], [0.91, 5.339, 8.976], [2.674, 2.797, 9.378]], "Mg": [[10.054, 5.88, 6.325], [2.731, 4.924, 6.12], [8.754, 6.275, 3.384], [8.389, 0.627, 8.796], [9.75, 3.739, 0.4], [5.155, 0.627, 9.481], [4.745, 4.999, 8.31], [0.675, 10.592, 8.755], [1.93, 1.807, 6.302], [4.214, 10.133, 6.559], [2.576, 8.707, 9.785]], "O": [[1.311, 3.561, 5.665], [5.545, 1.305, 0.781], [1.383, 2.075, 3.238], [7.285, 9.413, 8.352], [3.248, 2.643, 0.595], [2.974, 7.037, 2.298], [6.553, 3.429, 2.146], [9.869, 5.633, 10.412], [0.643, 9.492, 10.485], [2.39, 6.457, 4.865], [2.762, 4.512, 8.275], [3.19, 0.702, 5.31], [7.92, 8.093, 3.132], [1.688, 9.042, 7.906], [1.357, 6.269, 7.134], [9.899, 4.806, 7.964], [3.432, 10.373, 0.017], [9.299, 3.621, 2.391], [8.215, 6.495, 7.034], [9.718, 10.323, 7.637], [3.25, 9.564, 2.697], [4.601, 9.733, 8.388], [4.261, 7.656, 10.207], [6.575, 2.883, 4.643], [4.845, 4.787, 6.123], [1.467, 4.571, 2.673], [6.853, 1.698, 9.241], [5.161, 6.657, 4.368], [0.67, 0.58, 5.418], [9.928, 1.077, 10.054], [8.573, 1.102, 1.806], [8.464, 9.976, 5.259], [1.548, 6.933, 10.093], [4.039, 3.177, 4.274], [5.364, 6.923, 7.835], [7.365, 5.381, 4.51], [0.4, 10.488, 2.379], [4.204, 4.687, 2.301], [1.919, 1.395, 8.216], [10.288, 7.044, 2.057], [6.865, 0.639, 3.658], [6.139, 6.467, 1.748], [8.333, 1.934, 7.175], [5.112, 9.751, 4.764], [8.857, 9.048, 0.691], [4.965, 4.811, 10.289], [10.317, 5.542, 4.391], [10.301, 7.927, 6.017], [9.238, 2.325, 4.535], [6.75, 4.602, 7.855], [9.518, 7.596, 8.843], [3.913, 1.184, 2.774], [3.491, 8.369, 6.102], [7.122, 7.15, 9.995], [5.991, 9.513, 0.083], [5.437, 1.183, 6.537], [6.948, 8.2, 5.807], [7.876, 3.993, 10.286], [1.614, 8.715, 4.377], [0.945, 3.646, 10.069], [5.744, 9.113, 2.487], [4.722, 2.667, 8.838]], "Ta": [[6.924, 9.327, 4.229], [1.593, 8.001, 6.342], [5.749, 8.356, 9.013], [7.891, 2.393, 3.076], [4.564, 10.442, 1.463], [9.911, 10.619, 0.945]]}}, "run_times": ["melt and quench on the learned potential PET-MAD-S 1.6 (with VASP's single points, to correct its pressure), 6 runs (97 to 102 atoms): 3,431 to 6,330 s each on 4 vCPUs (AMD EPYC, Intel Xeon).", "r²SCAN+rVV10 relaxation in VASP, 6 runs (97 to 102 atoms): 468 to 736 s each on 16 vCPUs (AMD EPYC).", "r²SCAN response to a field in VASP, 4 runs (100 to 102 atoms): 932 to 1,422 s each on 16 vCPUs (AMD EPYC).", "r²SCAN+rVV10 force constants in VASP, 4 runs (100 to 102 atoms): 506 to 686 s each on 16 vCPUs (AMD EPYC, Intel Xeon).", "r²SCAN+rVV10 elastic constants in VASP, 6 runs (97 to 102 atoms): 700 to 1,247 s each on 16 vCPUs (AMD EPYC, Intel Xeon).", "HSE06 levels in VASP, 4 runs (100 to 102 atoms): 177 to 257 s each on 16 vCPUs (AMD EPYC, Intel Xeon).", "r²SCAN optical spectrum in VASP, 4 runs (100 to 102 atoms): 532 to 1,078 s each on 16 vCPUs (AMD EPYC, Intel Xeon)."]}